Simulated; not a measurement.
{"formula": "Zn3As2", "space_group": "P4_2/nmc", "property": "effective masses", "method": {"name": "r²SCAN without spin–orbit coupling or phonons, as the bare bands' conductivity masses, averaged over each edge's carriers at 300 K", "program": "The DFT code and BoltzTraP2 26.3.1"}, "notes": ["A carrier's mass is the harmonic mean over directions.", "The distance to the next band is the least at one k-point, among the states within 0.1 eV of the edge.", "Spin–orbit coupling splits a degenerate valence top, and can make the holes' density-of-states mass lighter."], "caution": "Some of these results are doubtful; see the notes after them.", "structure": {"origin_choice": 2, "cell": {"a": 8.32, "c": 11.728}, "sites": [["Zn", "8g", 0.25, 0.0305, 0.1365], ["Zn", "8g", 0.25, 0.5024, 0.3948], ["Zn", "8g", 0.25, 0.5292, 0.8611], ["As", "4c", 0.75, 0.25, 0.0012], ["As", "4d", 0.25, 0.25, 0.4963], ["As", "8f", 0.0015, 0.9985, 0.25]], "relaxed_in": "r²SCAN", "starting_structure": "a calculated one from the Open Quantum Materials Database"}, "values": {"electron_mass_mₑ": 0.14, "electron_masses_by_direction_mₑ": {"in the ab plane": 0.13, "along c": 0.18}, "electron_density_of_states_mass_mₑ": 0.14, "effective_density_of_conduction_states_at_300_K_per_cm3": 1.3e+18, "conduction_bottom_at": "Γ", "distance_to_the_next_conduction_band_eV": 0.29, "hole_mass_mₑ": 0.39, "hole_masses_by_direction_mₑ": {"in the ab plane": 0.39, "along c": 0.37}, "hole_density_of_states_mass_mₑ": 1.3, "effective_density_of_valence_states_at_300_K_per_cm3": 3.8e+19, "valence_top_at": "Γ", "distance_to_the_next_valence_band_eV": 0.0}, "measured": ["Measured on Zn3As2 (tetragonal): hole mass 0.65 m_e."], "ground_state": {"method": "r²SCAN", "program": "dft", "energy_above_hull_meV_per_atom": 0, "magnetic_order": "none"}, "notes_on_the_results": {"notes": ["Two bands meet at the valence top, to within 5 meV.", "The gap of these bands, 0.23 eV, is well under HSE06's with spin–orbit coupling, 0.52, so a light band's mass is probably too light.", "The remaining notes are on the crystal's structure and ground state.", "In r²SCAN, a gap as narrow as this crystal's is often half the real one, or less."], "on_the_method": {"known_error": "These bands' gap is far from HSE06's, which our tests don't cover, and a light band's mass can then be off by a factor of two or more."}}, "run_times": {"this_property": ["r²SCAN single point with band energies, 7 runs (40 atoms, 36 k-points): from 11 s (bands at 1 k-point) to 3.6 min (bands at 320 k-points) on 16 vCPUs (AMD EPYC), summing to 13 min.", "BoltzTraP2, band interpolation and Boltzmann transport (40 atoms, 7 bands, 555 irreducible k-points): 4 s on 4 vCPUs (AMD EPYC).", "Together these used 3.5 vCPU-hours."]}}